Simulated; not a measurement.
{"formula": "Nd2H2I3Br", "space_group": "P3m1", "property": "refractive index and optical absorption", "method": {"name": "r²SCAN+rVV10 by independent particles, moved to HSE06's gap, without excitons, local fields, phonons or spin–orbit coupling", "program": "our DFT code", "known_error": "We have no test with 4f electrons held in the core, and in our tests on 54 other crystals with direct gaps over 1.2 eV, it missed the refractive index measured below the gap by 3% on average."}, "notes": ["The onsets share the error of HSE06's gap. In our tests on six semiconductors with 4f electrons in the core, HSE06's gap was narrower than the measured one, mostly an edge of absorption, by 0.35 eV on average and by up to 0.6.", "Coordinates of k are in the reciprocal axes of the conventional cell.", "The remaining notes are on the crystal's structure and ground state.", "Nd is calculated as trivalent, with its 4f electrons held in the core, so their moment and levels are left out. Its PAW file is pslibrary's, regenerated with an added f projector that was set by agreement with VASP.", "The gap in r²SCAN+rVV10 is usually too narrow, but the 4f levels that are left out, above all Pr's and Tb's, can really lie inside a wide gap, and make the real one narrower still.", "With spin–orbit coupling a gap in r²SCAN+rVV10 is usually too narrow, so it needn't be nearer the real one than the gap without.", "The ground state's values with spin–orbit coupling are our DFT code's without it, plus the changes that VASP finds in r²SCAN, since our DFT code can't add it with our PAW files that hold 4f electrons in the core."], "caution": "Some of these results are doubtful; see the notes after them.", "values": {"refractive_index_at_long_wavelengths": 2.25, "electronic_permittivity": 5.06, "refractive_index_at_589_nm": 2.35, "refractive_index_at_589_nm_by_polarisation": {"across c": 2.37, "along c": 2.31}, "birefringence_at_long_wavelengths": 0.041, "birefringence_at_589_nm": 0.055, "abbe_number": 17, "onset_of_direct_absorption_at_1_per_μm_eV": 4.03, "onset_above_band_gap_eV": 0.2, "onset_of_direct_absorption_at_10_per_μm_eV": 4.13, "direct_absorption_at_589_nm_per_μm": 0, "efficiency_of_an_ideal_solar_cell_0.5_μm_thick_by_direct_absorption_percent": 0.0}, "structure": {"cell": {"a": 4.081, "c": 15.154}, "sites": [["Nd", "1a", 0, 0, 0], ["Nd", "1a", 0, 0, 0.4843], ["H", "1b", "1/3", "2/3", 0.4864], ["H", "1c", "2/3", "1/3", 0.9999], ["I", "1b", "1/3", "2/3", 0.1432], ["I", "1b", "1/3", "2/3", 0.8565], ["I", "1c", "2/3", "1/3", 0.6282], ["Br", "1c", "2/3", "1/3", 0.359]], "relaxed_in": "r²SCAN+rVV10", "starting_structure": "a calculated one from the Open Quantum Materials Database"}, "ground_state": {"method": "r²SCAN+rVV10", "program": "our DFT code", "energy_above_hull_meV_per_atom": 3, "magnetic_order_without_4f_moments": "none"}, "notes_on_the_results": {"notes": ["Every transition is moved up by 0.48 eV, which makes the least direct gap 4.03 eV, as in HSE06. The band gap in HSE06 is 3.83 eV, and without phonons nothing is absorbed between the two.", "The transition across r²SCAN+rVV10's least direct gap, at a point near k = (0.1, 0, 0), is weak: its Kane energy 2|p|²/m is 0.12 eV, as a mean over polarisations (0.17 across c and 0.02 along c). The first transition at that point whose mean Kane energy is 1 eV or more lies 0.21 eV higher. But absorption is strong just above that gap, so the transition across the least direct gap doesn't describe the edge.", "The polarisations' onsets lie close together: their spread, from where one reaches 1 per μm to where all do, is 0.08 eV.", "Up to 11 eV, the mean ε₂, smoothed by 0.1 eV, has peaks of 9.5 at 6.0 eV and 4.1 at 9.3 eV.", "Local fields would lower the index and the absorption most for light polarised perpendicular to its layers. In our tests on four layered semiconductors, that index less the one within the layers was 0.2 to 0.6 too high, so a large birefringence may be half the real one, and a small one many times too small or of the wrong sign. If p, d or f levels of I form a band edge, spin–orbit coupling mixes them, which can brighten a weak or forbidden transition, though not one that parity forbids. The 4f electrons of Nd are held in the core, so every transition from or to them is missing, and the real crystal can absorb light below these onsets.", "Spin–orbit coupling, which is left out, narrows the least direct gap by an estimated 0.16 eV, and may move the onsets by as much.", "The remaining notes are on the crystal's structure and ground state.", "The ground state's band edges weren't searched for again with spin–orbit coupling, so its gap with that may be too wide."]}, "run_times": {"this_property": ["Our DFT code, HSE06 single point with band energies (8 atoms, 36 k-points, bands at 4 k-points): 66 s on 16 vCPUs (Intel Xeon).", "Our DFT code, r²SCAN+rVV10 single point with independent-particle optics (8 atoms, 98 k-points, 91 bands, k·p interpolation between the k-points): 52 s on 4 vCPUs (Intel Xeon).", "Our DFT code, r²SCAN+rVV10 single point with independent-particle optics (8 atoms, 98 k-points, 1 k-point for the optics, 30 empty bands): 34 s on 4 vCPUs (Intel Xeon).", "Together these used 23 vCPU-minutes."]}}